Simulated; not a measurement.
{"formula": "Sc6MoO12", "space_group": "R-3", "property": "thermal expansion", "method": {"name": "the quasi-harmonic approximation to first order (Grüneisen's relation), by finite displacements in r²SCAN", "program": "The DFT code for the forces and stresses, with our own scripts for the phonons and their sums", "known_error": "In our test of r²SCAN on 31 insulators without moments, mostly simple and all bonded in three dimensions, the mean coefficient near 300 K was typically 9% from the measured one, and nine in ten were within 20%, while the seven whose axes were compared, all uniaxial, were typically 1 × 10⁻⁶/K off along an axis and 4 at worst, which a crystal that expands more may exceed."}, "notes": ["The phonons are frozen waves at one special wavevector, in a supercell of 38 atoms, with the crystal pulled and pushed by up to 0.8%.", "The modes and the stiffness are kept as at 0 K, so above 300 K a real crystal's coefficient usually rises further than these do.", "The full quasi-harmonic approximation, which lets the crystal soften as it swells and here, as a simplification, takes each frequency as a straight line in the strain, tends to overshoot in insulators.", "The listed modes are at the volume of 0 K, and their Grüneisen parameters are for pressure from all sides. A single mode's is less sure than a group's, above all at a low frequency.", "Left out are defects, melting and other changes of phase, and any anharmonicity beyond the modes' shift with strain.", "A mean coefficient is over the directions, and at one temperature unless a range is named. The bulk moduli are Reuss's bound. Those at 0 and 300 K are the static lattice's at those temperatures' volumes, so they have only the softening that comes from swelling. The modes are grouped by frequency, and their Grüneisen parameters are weighted by heat capacity. Those, the thermal pressures and any compliances are at the volume of 0 K with zero-point motion, and the mean coefficient is the thermal pressure over three times the modulus there.", "Wavevectors q are in the reciprocal axes of the conventional cell.", "The remaining notes are on the crystal's structure and ground state.", "The gap in r²SCAN is typically 20 to 30% too narrow, by our tests."], "structure": {"cell": {"a": 9.228, "c": 8.729}, "sites": [["Sc", "18f", 0.0336, 0.2504, 0.6391], ["Mo", "3a", 0, 0, 0], ["O", "18f", 0.0251, 0.185, 0.8798], ["O", "18f", 0.0245, 0.217, 0.3946]], "relaxed_in": "r²SCAN", "starting_structure": "a calculated one from the Alexandria database"}, "values": {"mean_linear_expansion_at_300_K_1e-6_per_K": 7.8, "expansion_by_axis_at_300_K_1e-6_per_K": {"a": 7.3, "b": 7.3, "c": 8.7}, "thermal_pressure_by_axis_at_300_K_MPa_per_K": {"a": 3.9, "b": 3.9, "c": 4.4}, "compliances_at_0_K_per_TPa": {"S11 + S12": 3.18, "S13": -1.17, "S33": 4.04}, "mean_linear_expansion_by_temperature_1e-6_per_K": {"100 K": 2.8, "200 K": 6.1, "300 K": 7.8, "400 K": 8.6, "500 K": 9.1, "700 K": 9.5, "1000 K": 9.8, "1300 K": 9.9}, "mean_linear_expansion_from_300_to_1000_K_1e-6_per_K": 9.3, "fully_quasi_harmonic_expansion_at_300_K_1e-6_per_K": 8.0, "mean_gruneisen_parameter_at_300_K": 1.47, "mean_frequency_by_third_of_the_modes_cm-1": {"lowest": 181, "middle": 356, "highest": 575}, "gruneisen_parameter_by_third_of_the_modes": {"lowest": 1.5, "middle": 1.5, "highest": 1.3}, "part_of_mean_expansion_by_third_of_the_modes_1e-6_per_K": {"lowest": 3.3, "middle": 2.8, "highest": 1.7}, "thermal_pressure_at_300_K_MPa_per_K": 4.1, "zero_point_swelling_percent_of_volume": 0.76, "volume_at_300_K_Å3_per_atom": 11.42, "density_at_300_K_g_per_cm3": 4.27, "static_bulk_modulus_GPa": 179, "bulk_modulus_at_0_K_GPa": 174, "bulk_modulus_at_300_K_GPa": 172, "heat_capacity_at_constant_pressure_at_300_K_J_per_K_mol_atoms": 19.1, "specific_heat_at_300_K_J_per_g_K": 0.651, "calculated_wavevectors": [{"at": "q = (1/2, 0, 1/2)", "modes_as_cm-1_and_gruneisen_parameter": [[94, 3.3], [110, 1.7], [112, 0.5], [118, 0.7], [134, 2.3], [139, 1.8], [148, 1.2], [151, 0.7], [157, 1.8], [176, 0.64], [186, 1.34], [195, 1.37], [206, 1.22], [230, 2.22], [237, 1.34], [247, 1.67], [252, 2.26], [262, 1.78], [274, 1.24], [283, 1.84], [286, 1.98], [290, 2.08], [297, 2.25], [319, 1.74], [335, 1.67], [336, 1.24], [345, 1.25], [352, 1.56], [357, 1.32], [364, 0.99], [371, 1.37], [375, 1.28], [390, 1.38], [393, 1.11], [410, 1.6], [413, 1.67], [417, 1.21], [429, 1.35], [446, 0.93], [455, 1.13], [466, 1.31], [469, 1.24], [474, 1.42], [484, 1.81], [521, 1.4], [534, 1.24], [553, 1.51], [568, 1.65], [575, 1.38], [578, 1.27], [610, 1.28], [622, 1.27], [647, 1.31], [682, 1.04], [702, 1.1], [738, 1.07], [800, 0.99]]}]}, "ground_state": {"method": "r²SCAN", "program": "dft", "energy_above_hull_meV_per_atom": 9, "magnetic_order": "none"}, "notes_on_the_results": {"notes": ["As a check, another set that samples the zone more coarsely (one special wavevector, in a supercell of 38 atoms) gives a mean coefficient of 7.8 × 10⁻⁶/K and a mean Grüneisen parameter of 1.48, both at 300 K. Along an axis the two sets' coefficients differ by up to 1.5 × 10⁻⁶/K. Both sets were chosen by the learned potentials PET-OMAD and PET-MAD, which give 8.2 and 8.1 × 10⁻⁶/K for the mean coefficient at 300 K, on structures that the potentials relaxed and DFT didn't.", "In the coarser set of wavevectors, the Grüneisen parameters of the groups of modes differ by up to 0.18, and their mean frequencies by up to 1%.", "No mode at these wavevectors has a negative Grüneisen parameter.", "In DFT the crystal has no imaginary mode at the wavevectors that were calculated for these numbers, near the volume that zero-point motion gives it. It is stable throughout the zone in the learned potentials PET-OMAD, PET-MAD and PET-OMat, on structures that the potentials relaxed and DFT didn't.", "A separate calculation of its harmonic spectrum, by frozen waves, found no imaginary mode at its own wavevectors."]}, "run_times": {"this_property": ["The learned potential PET-OMAD, relaxation, and quasi-harmonic phonons in supercells (19-atom unit cell): 3.3 min on 4 vCPUs (AMD EPYC).", "The learned potential PET-MAD, relaxation, and quasi-harmonic phonons in supercells (19-atom unit cell): 5.4 min on 4 vCPUs (AMD EPYC).", "The learned potential PET-OMat, relaxation, and quasi-harmonic phonons in supercells (19-atom unit cell): 3.3 min on 4 vCPUs (AMD EPYC).", "r²SCAN single point, 28 runs (19 atoms, 5×5×5 k-mesh): 13 to 19 s each on 4 vCPUs (AMD EPYC), summing to 7.4 min.", "r²SCAN single point, 164 runs (38 atoms): from 14 s to 27 s (both of those: 36 k-points) on 16 vCPUs (AMD EPYC), summing to 57 min.", "Together these used 17 vCPU-hours."]}}